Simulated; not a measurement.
{"formula": "SrYCuSe2S", "space_group": "Cmcm", "property": "surface energy and band edges", "of": {"face": "(0 0 1)", "termination": "half a plane of SrCuS, with Se at 1.90 Å beneath it as cut"}, "method": {"name": "r²SCAN on a slab, with HSE06 for the band edges that are marked so", "program": "dft", "known_error": "In our tests on ten faces, ionisation energies were on average 0.4 eV off in HSE06 and 0.8 in r²SCAN, and up to 1.1 and 1.7 too low (MgO), and seven faces' affinities 0.3 and 0.4 eV off on average, and up to 0.9 and 1.2; the surface energy is untested."}, "notes": ["The band edges are the crystal's own, and leave out the face's states in the gap.", "The cut leaves half of one plane on each side, and a face that ends in a whole plane can have very different values.", "The cut breaks 11.1 Sr–Se (3.20 to 3.51 Å), 3.7 Cu–Se (2.45 Å) and 3.7 Y–S (2.75 Å) bonds per nm², besides 7.4 Y–Cu (3.29 Å) contacts, for the two new faces together.", "The slab is bare and stoichiometric. A learned potential (PET-OMat) chose its cut and starting positions, from which r²SCAN relaxed it, with its middle held. A reconstruction may have been missed.", "The remaining notes are on the crystal's structure and ground state.", "r²SCAN puts Cu's and Ag's filled d levels too high, so such a compound's gap is typically 0.6 to 1.1 eV too narrow, and can close."], "values": {"surface_energy_J_per_m2": 0.64, "ionisation_energy_eV": 4.72, "electron_affinity_eV": 3.36, "ionisation_energy_hse06_eV": 5.21, "electron_affinity_hse06_eV": 3.25, "gap_at_face_eV": 1.08, "filled_surface_states_above_valence_top_eV": 0.28, "tensile_surface_stress_averaged_over_directions_N_per_m": 0.0, "outer_atoms_move_out_from_slab_middle_A": {"Sr": -0.58, "S": 0.02, "Cu": -0.29}}, "structure": {"cell": {"a": 4.041, "b": 13.399, "c": 10.32}, "sites": [["Sr", "4c", 0, 0.2613, 0.25], ["Y", "4a", 0, 0, 0], ["Cu", "4c", 0, 0.5253, 0.25], ["Se", "8f", 0, 0.3586, 0.5661], ["S", "4c", 0, 0.9294, 0.25]], "relaxed_in": "r²SCAN", "starting_structure": "a calculated one from the Open Quantum Materials Database", "slab": {"atoms": 72, "thickness_A": 31.0, "surface_cell": {"a": 4.04, "b": 13.4, "gamma": 90.0}}}, "ground_state": {"method": "r²SCAN", "program": "dft", "energy_above_hull_meV_per_atom": 0, "magnetic_order": "none"}, "run_times": {"this_property": ["The learned potential PET-OMat, first guess at the structure, which DFT may not use (12 atoms): 9 s on 4 vCPUs (Intel Xeon).", "The learned potential PET-OMat, screening and relaxations of candidate slabs, 3 runs (at most 128 atoms): from 43 s (1 face) to 4.3 min (13 faces) on 16 vCPUs (AMD EPYC), summing to 5.9 min.", "r²SCAN relaxation in a fixed cell, 6 runs (cell with vacuum): from 23 s (48 atoms, 4 k-points, 4 steps) to 1.8 min (72 atoms, 8 k-points, 6 steps) on 16 vCPUs (AMD EPYC), summing to 4.9 min.", "r²SCAN single point, 7 runs (cell with vacuum): from 18 s (48 atoms, 4 k-points) to 61 s (72 atoms, 10 k-points) on 16 vCPUs (AMD EPYC), summing to 4.2 min.", "r²SCAN single point, 6 runs: from 14 s (12 atoms, 54 k-points) to 42 s (48 atoms, 3 k-points, cell with vacuum) on 4 vCPUs, summing to 2.9 min.", "r²SCAN single point with band energies, 3 runs (cell with vacuum): from 97 s (72 atoms, 6 k-points, bands at 12 k-points) to 3.5 min (72 atoms, 10 k-points, bands at 21 k-points) on 16 vCPUs (AMD EPYC), summing to 7.0 min.", "r²SCAN single point with band energies, 2 runs (12 atoms, bands at 1 k-point): 9 s (24 k-points) and 13 s (81 k-points) on 4 vCPUs (Intel Xeon).", "HSE06 single point with band energies (12 atoms, 81 k-points, bands at 3 k-points): 17 s on 16 vCPUs (AMD EPYC).", "HSE06 single point, 3 runs (cell with vacuum): from 96 s (48 atoms, 3 k-points) to 2.9 min (48 atoms, 4 k-points) on 16 vCPUs, summing to 6.5 min.", "Together these used 7.9 vCPU-hours.", "These runs were for 3 cuts of its faces together."]}}